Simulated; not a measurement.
{"formula": "PtS2", "space_group": "Pbca", "property": "Bader charges", "method": {"name": "r²SCAN+rVV10, with Bader's analysis of the density", "program": "our DFT code", "known_error": "In our tests on over 100 crystals, our DFT code's and VASP's mean charges of an element differed by 0.01 e in the median, and by about 0.3 e at most, in perchlorates, where our DFT code's match a calculation with all the electrons."}, "notes": ["A Bader charge is not an oxidation state: in a salt it's usually smaller, and in an alloy it also counts how the atoms share the space.", "Our own script averages the atoms' charges, and gives any maximum of the density on a bond between two like atoms of a non-metal or metalloid to those atoms.", "The values leave out spin–orbit coupling.", "The remaining notes are on the crystal's structure and ground state.", "The gap in r²SCAN+rVV10 is typically 20 to 30% too narrow, by our tests."], "structure": {"cell": {"a": 5.435, "b": 5.52, "c": 7.985}, "sites": [["Pt", "4a", 0, 0, 0], ["S", "8c", 0.1072, 0.113, 0.4206]], "relaxed_in": "r²SCAN+rVV10", "starting_structure": "a calculated one from the Alexandria database"}, "values": {"mean_charges_e": {"Pt": 0.29, "S": -0.15}, "mean_basin_volumes_Å3": {"Pt": 20.9, "S": 19.5}}, "ground_state": {"method": "r²SCAN+rVV10", "program": "our DFT code", "energy_above_hull_meV_per_atom": 76, "magnetic_order": "none"}, "notes_on_the_results": {"notes": ["The remaining notes are on the crystal's structure and ground state.", "The crystal lies 76 meV per atom above another structure of this formula, a measured one (COD 1541044) in space group P-3m1."]}, "run_times": {"this_property": ["Our DFT code, r²SCAN+rVV10 single point with Bader charges (12 atoms, 150 k-points): 21 s on 4 vCPUs (AMD EPYC)."]}}